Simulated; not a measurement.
{"formula": "Sc4O3N", "space_group": "Pm-3m", "property": "electric field gradients and quadrupole couplings", "method": {"name": "r²SCAN", "program": "dft", "known_error": "In our tests on 74 crystals, 83 quadrupole couplings of various elements lay typically 10% from the measured ones, and within 25% four times in five, though small ones can be far off."}, "notes": ["The gradients are for atoms at rest. Vzz is the tensor's principal value of largest size. A coupling is the size of eQVzz/h, for the isotope's tabulated quadrupole moment Q (Stone, IAEA, INDC(NDS)-0833, 2021). A site's number counts its element's sites in the structure's order."], "caution": "Some of these results are doubtful; see the notes after them.", "values": {"sites": {"Sc1": {"Vzz_1e21_V_per_m2": 0.0}, "Sc2": {"Vzz_1e21_V_per_m2": -4.78, "asymmetry": 0.0, "Vzz_axis": "along ⟨100⟩ (towards a neighbouring N)", "isotope": "45Sc", "quadrupole_coupling_size_MHz": 25.5, "highest_NQR_line_MHz": 5.45}, "O": {"Vzz_1e21_V_per_m2": 0.48, "asymmetry": 0.0, "isotope": "17O", "quadrupole_coupling_size_MHz": 0.294, "highest_NQR_line_MHz": 0.088}, "N": {"Vzz_1e21_V_per_m2": 0.0}}}, "structure": {"cell": {"a": 4.453}, "sites": [["Sc", "1a", 0, 0, 0], ["Sc", "3c", 0, 0.5, 0.5], ["O", "3d", 0.5, 0, 0], ["N", "1b", 0.5, 0.5, 0.5]], "relaxed_in": "r²SCAN", "starting_structure": "a calculated one from the Alexandria database"}, "ground_state": {"method": "r²SCAN", "program": "dft", "energy_above_hull_meV_per_atom": 46, "magnetic_order": "none"}, "notes_on_the_results": {"notes": ["At O, a coarser mesh of k-points may change the gradient by up to a quarter, or by 0.04 × 10²¹ V/m² where it is small."]}, "run_times": {"this_property": ["r²SCAN single point with electric field gradients, 2 runs (8 atoms): 10 s (2,000 k-points) and 15 s (4,394 k-points) on 4 vCPUs (AMD EPYC)."]}}